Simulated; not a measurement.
{"formula": "TaIr2", "space_group": "C2/m", "property": "plasma frequency and Fermi velocity", "method": {"name": "r²SCAN", "program": "The DFT code and BoltzTraP2 26.3.1", "known_error": "In our tests on 28 metals, its plasma frequencies missed the measured ones by 13% in the median and were mostly too high, most of all in the magnets Fe and FeSn, at 1.7 and 2.6 times the measured."}, "notes": ["BoltzTraP2 interpolated the bands from 4730 irreducible k-points. The sums over the Fermi surface are at 300 K, without spin–orbit coupling. The plasma frequency is Drude's, unscreened. All electrons are taken to have one mean free path λ, which isn't calculated. Correlations that make electrons heavier are left out."], "caution": "The crystal's structure or ground state is in some doubt; see the notes after the results.", "values": {"plasma_frequency_eV": 3.78, "rms_fermi_velocity_1e5_m_per_s": 3.68, "resistivity_times_mean_free_path_1e-16_ohm_m2": 14.3, "lowest_plasma_frequency_eV": 3.0, "highest_plasma_frequency_eV": 4.16, "resistivity_times_mean_free_path_along_best_axis_1e-16_ohm_m2": 12.1, "resistivity_times_mean_free_path_along_worst_axis_1e-16_ohm_m2": 22.1}, "structure": {"cell": {"a": 8.756, "b": 3.958, "c": 5.514, "beta": 105.92}, "sites": [["Ta", "4i", 0.3491, 0, 0.1918], ["Ir", "2a", 0, 0, 0], ["Ir", "2c", 0, 0, 0.5], ["Ir", "4i", 0.3281, 0, 0.682]], "relaxed_in": "r²SCAN", "starting_structure": "a calculated one from the Alexandria database"}, "ground_state": {"method": "r²SCAN", "program": "dft", "energy_above_hull_meV_per_atom": 60, "magnetic_order": "none"}, "notes_on_the_results": {"notes": ["The plasma frequency is 4.16 eV at 2° from c, 4.08 along b and 3.00 at 2° from the normal to the bc plane, with a root mean square of 3.78. On their own k-mesh, these sums have 0.62 states per eV and atom at the Fermi level.", "The resistivity times λ is 12.1 × 10⁻¹⁶ Ω m² along b, 12.3 along c and 22.1 normal to the bc plane, with a harmonic mean of 14.3.", "The remaining notes are on the crystal's structure and ground state.", "The crystal lies 60 meV per atom above another structure of this formula, one from our own calculations in space group I4_1/amd."]}, "run_times": {"this_property": ["r²SCAN single point with band energies, 9 runs (6 atoms, 480 k-points): from 7 s (bands at 320 k-points) to 21 s (bands at 1,690 k-points) on 16 vCPUs, summing to 2.1 min.", "BoltzTraP2, band interpolation and Boltzmann transport, 3 runs (6 atoms, 5 bands): from 5 s (262 irreducible k-points) to 20 s (1,690 irreducible k-points) on 4 vCPUs (AMD EPYC), summing to 31 s.", "BoltzTraP2, band interpolation and Boltzmann transport (6 atoms, 5 bands, 4,730 irreducible k-points): 57 s on 32 vCPUs (AMD EPYC).", "Together these used 66 vCPU-minutes."]}}